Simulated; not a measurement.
{"formula": "W2FeIr9", "space_group": "P4/mmm", "property": "magnetic ground state among collinear orders", "method": {"name": "r²SCAN", "program": "our DFT code", "known_error": "On metals of V to Ni other than oxides and halides in our tests, it told rightly whether a magnet has a net moment or is an antiferromagnet in 82 of 96, made strong magnets' net moments 14% too large on average, and gave moments to 13 of 22 that have no magnetic order. Its competing phases and elements may have used any of our builds. Put on one zero, their energies agreed within 0.13 meV per atom in nine of ten, but about one magnetic run in fifty ended in another state."}, "notes": ["The moments are spins alone, and a site's is that within a sphere whose radius is about 0.4 of its atom's shortest bond.", "A label such as Ir2 counts that element's sites, in the structure's order.", "The values with spin–orbit coupling rest on a further run, with no atom moved and the spins started along c. All the others leave it out.", "Plain r²SCAN's moments in the antiferromagnetic metals that we tested were about right where the measured ones are large, but 1 to 2 μB too high where those are about 2 μB or less. Plain r²SCAN also gives moments, small or large, to many metals that have no magnetic order."], "caution": "Some of these results are doubtful; see the notes after them.", "structure": {"cell": {"a": 3.854, "c": 11.562}, "sites": [["W", "2g", 0, 0, 0.3265], ["Fe", "1a", 0, 0, 0], ["Ir", "1c", 0.5, 0.5, 0], ["Ir", "2e", 0, 0.5, 0.5], ["Ir", "2h", 0.5, 0.5, 0.3343], ["Ir", "4i", 0, 0.5, 0.1692]], "relaxed_in": "r²SCAN", "starting_structure": "a calculated one from the Alexandria database"}, "values": {"magnetic_order": "antiferromagnetic", "kind_of_order_is_decided_in_this_method": true, "net_moment_μB_per_formula_unit": 0.0, "site_moments_μB": {"Fe": [3.47, -3.47], "Ir2": [0.04, -0.04, 0.0], "Ir4": [0.04, -0.04, 0.0]}, "with_spin_orbit": {"sizes_of_spin_moments_μB": {"Fe": 3.46}}, "without_it_on_the_same_k_points": {"sizes_of_spin_moments_μB": {"Fe": 3.48}}, "list_of_orders": [{"order": "the ground state's order (spins opposed in half of the Fe–Fe pairs at 3.86 Å and none at 11.54 Å)", "energy_meV_per_magnetic_atom": -135}, {"order": "spins opposed in half of the Fe–Fe pairs at 3.86 Å and all at 11.54 Å", "energy_meV_per_magnetic_atom": -133}, {"order": "spins opposed in all of the Fe–Fe pairs at 3.86 Å and none at 11.54 Å", "energy_meV_per_magnetic_atom": -25}, {"order": "spins opposed in all of the Fe–Fe pairs at 3.86 Å and all at 11.54 Å", "energy_meV_per_magnetic_atom": -19.6}, {"order": "parallel spins", "energy_meV_per_magnetic_atom": 0}]}, "ground_state": {"method": "r²SCAN", "program": "our DFT code", "energy_above_hull_meV_per_atom": 0}, "repeats": [{"of": "relaxation and ground state", "report": ["VASP relaxed W₂FeIr₉ again in r²SCAN, from our DFT code's structure but with its own starting spins, with VASP's own PAW files and energies of the elements. Our DFT code's values are in brackets.", "It has space group P4/mmm, with a = 3.854 Å (3.854 Å), c = 11.557 Å (11.562 Å), and no atom shifted by more than 0.003 Å within the cell.", "Formation energy: −0.296 eV per atom (−0.293).", "Volume: 14.30 Å³ per atom (14.31).", "Gap: 0.00 eV (0.00).", "Net moment: 0.00 μB per formula unit (0.00).", "Largest site moment: 3.48 μB (3.47).", "Magnetism: antiferromagnetic, with no net moment. Spins are opposed in half of the Fe–Fe pairs at 3.85 Å and in all at 5.45 Å. The spins form alternating (100) layers, 3.9 Å apart. The moments within atomic spheres, whose radii are about 0.4 of each atom's shortest bond and so grow with it, are Fe ±3.48; Ir2 ±0.04 and 0.00; Ir4 ±0.04 and 0.00 μB.", "This is the lowest state found from eight collinear starts. On the structure relaxed from parallel spins, rougher runs with fewer k-points give the states these energies in meV per Fe, by the share of Fe–Fe pairs that are opposed: this order (half at 3.86 Å and none at 11.55 Å), −136; half at 3.86 Å and all at 11.55 Å, −134; all at 3.86 Å and all at 11.55 Å, −17.6; all at 3.86 Å and none at 11.55 Å, −11.3; parallel, 0. With each relaxed and with the full k-points, this state lies 134 meV per Fe below parallel spins. The list leaves out further states, from −7.2 up."], "run_times": {"this_calculation": ["VASP, r²SCAN single point, 6 runs (12 atoms, light settings): from 31 min (32 k-points, spin-polarised) to 2.3 h (243 k-points, spin-polarised) on 4 vCPUs (AMD EPYC), summing to 10 h.", "VASP, r²SCAN single point, 8 runs (spin-polarised): from 18 min (24 atoms, 100 k-points, light settings) to 5.5 h (24 atoms, 128 k-points, light settings) on 16 vCPUs, summing to 14 h.", "The learned potential PET-OMat, finite-difference Hessian to precondition DFT's relaxation, 2 runs: 10 s (24 atoms) and 14 s (12 atoms) on 4 vCPUs (AMD EPYC).", "VASP, r²SCAN relaxation (12 atoms, 128 k-points, spin-polarised, 2 steps): 41 min on 16 vCPUs (Intel Xeon).", "VASP, r²SCAN relaxation (24 atoms, 60 k-points, spin-polarised, 2 steps): 31 min on 32 vCPUs (AMD EPYC).", "VASP, r²SCAN single point with band energies, 2 runs (24 atoms, 144 k-points, bands at 96 k-points, spin-polarised): 66 to 69 min each on 32 vCPUs (AMD EPYC).", "Together these used 370 vCPU-hours."]}}], "notes_on_the_results": {"notes": ["By their coarse meshes of k-points, the list's energies can be several meV off.", "Spins are opposed in half of the Fe–Fe pairs at 3.85 Å and in all at 5.45 Å. The spins form alternating (100) layers, 3.9 Å apart.", "This is the lowest state found from seven collinear starts. The list's distances and energies, per Fe, are from rougher runs with fewer k-points, on the structure relaxed from parallel spins. With the two compared states relaxed and with the full k-points, this state lies 133 meV per Fe below parallel spins. The list leaves out further states, from −11.1 up."]}}